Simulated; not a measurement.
{"formula": "CaGaO(BO3)", "space_group": "Ccc2", "property": "point defect", "of": {"defect": "Ga on Ca's site"}, "method": {"name": "HSE06 supercell at one k-point, with the atoms held where r²SCAN left them after a search in PBEsol, and corrected for its size", "program": "VASP 6.6.1, with our DFT code for the band gap and the permittivities, and pydefect 0.10.1 for the correction"}, "notes": ["Charges from +1 to −1 were calculated, in a supercell of 84 atoms whose images lie 10.2 Å apart. There, at one mean-value k-point, away from Γ, VASP relaxed eleven defect structures with PBEsol, and then, with r²SCAN, the best at each charge that the defect held. A relaxation stops, often at its first step in the second functional, once it is predicted to gain under 4 meV more in the first or 8 meV in the second, and that gain is counted. One that runs out of steps may have up to 50 meV left. The size correction (after Kumagai and Oba) uses a static permittivity of 5.7 to 8.0 by axis.", "Only the nearest neighbours are listed, so longer bonds may be left out.", "The remaining notes are on the crystal's structure and ground state.", "The gap in r²SCAN is typically 20 to 30% too narrow, by our tests."], "caution": "Some of these results are doubtful; see the notes after them.", "structure": {"cell": {"a": 8.302, "b": 15.485, "c": 5.846}, "sites": [["Ca", "8d", 0.1421, 0.0909, 0], ["Ga", "8d", 0.0178, 0.2941, 0.2731], ["B", "8d", 0.24, 0.3917, 0.5401], ["O", "8d", 0.0368, 0.2288, 0.0182], ["O", "8d", 0.129, 0.0569, 0.5735], ["O", "8d", 0.1528, 0.3701, 0.7333], ["O", "8d", 0.1971, 0.3641, 0.3229]], "relaxed_in": "r²SCAN", "starting_structure": "a measured one from the Crystallography Open Database"}, "values": {"host_band_gap_eV": 5.86, "stable_charges": [1, -1], "transition_levels": [{"charges": "+1/-1", "above_valence_band_eV": 4.12, "below_conduction_band_eV": 1.74}]}, "ground_state": {"method": "r²SCAN", "program": "our DFT code", "energy_above_hull_meV_per_atom": 10, "magnetic_order": "none"}, "notes_on_the_results": {"notes": ["VASP then ran HSE06 on three of the defect's structures and on the perfect cell, with the atoms held. Those are the states that were stable in r²SCAN or might become so, and the hybrid hasn't tested any other charge. The valence-band top is the perfect cell's highest level, moved by r²SCAN's step from its k-point to the true top, and the gap of 5.9 eV is HSE06's by our DFT code.", "As the Fermi level rises through the gap, the defect's charge goes from +1 to −1. (+1/−1) lies 4.12 eV above the valence-band top and 1.74 eV below the conduction-band bottom. It takes more than one electron at once (negative U), and there the charge 0 lies 0.34 eV higher.", "Counting from the valence-band top, the study from r²SCAN's energies, in the same gap, has (+1/−1) at 4.16 eV.", "At a charge of +1, it has 6 O at 1.93 to 2.35 Å, where Ca had 6 O at 2.31 to 2.55 Å. At a charge of −1, it has 4 O at 2.23 to 2.70 Å, where Ca had 6 O at 2.31 to 2.55 Å (of which 2 O are now 2.73 to 3.20 Å away).", "HSE06 often makes so wide a gap too narrow, by a few tenths of an eV or, in the widest, by over 2 eV, so levels may lie further from one edge or both than is given, and one just inside the true gap may be missed."], "on_the_method": {"known_error": "This sort of defect wasn't checked systematically, but donors' levels deeper than 0.1 eV were 0.3 eV from measured ones on average, and anion vacancies' 0.5 eV."}}, "run_times": {"this_property": ["Our DFT code, r²SCAN single point (28 atoms, 24 k-points): 9 s on 4 vCPUs (Intel Xeon 6975P-C).", "Our DFT code, HSE06 single point with band energies (28 atoms, 24 k-points, bands at 1 k-point): 1.7 min on 16 vCPUs (AMD EPYC).", "Our DFT code, r²SCAN single point with band energies (28 atoms, 48 k-points, bands at 4 k-points): 30 s on 4 vCPUs (AMD EPYC).", "Our DFT code, r²SCAN DFPT Γ-point phonons, permittivity and Born charges with their ground state (28 atoms, 24 k-points, further k-points of its own for the field's response): 82 s on 16 vCPUs (AMD EPYC).", "pydefect, finite-size charge corrections, 12 runs: 2 to 3 s each on 4 vCPUs, summing to 31 s.", "Its runs, timed or not, include those on the perfect crystal, and the semilocal search for the defect's structures."]}}